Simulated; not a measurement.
{"formula": "Ba2Pt4CuZn3", "space_group": "P-4m2", "property": "optical response and colour of a metal", "method": {"name": "r²SCAN", "program": "dft", "known_error": "In our tests on 21 metals, its reflectance near 633 nm missed the measured one by 4 percentage points in the median, but by 19 to 28 in copper, TiN and AuAl₂, and in an earlier test by 38 in VN."}, "notes": ["The spectrum is that of independent particles, without local fields or spin–orbit coupling. The free electrons' damping isn't calculated, but taken as 0.1 eV. The transitions between bands are smeared by 0.1 eV, and their lifetimes, which would smooth peaks and dips, are left out.", "A reflectance is a flat surface's at normal incidence, and the colour is that of its mirror reflection in daylight. They and ε are means over polarisations. The film is free-standing and has that mean ε, and the sunlight is AM1.5G. The sphere is far smaller than the wavelength, and a value for a range is a mean over photon energy. The dip is the lowest clear local minimum from 390 to 750 nm, and its place is only rough.", "The lowest plasmon is taken as the first energy at which ε₁ rises through zero with an ε₂ under 2, or under 5 if that zero is sharp. The strongest peak of energy loss can lie far higher. Over 8 eV ε₁ often grazes zero, so the plasmon can be many eV wide, and another zero could have counted. Its energy hasn't been tested against measurement."], "values": {"unscreened_plasma_energy_of_free_electrons_eV": 3.47, "least_unscreened_plasma_energy_over_polarisations_eV": 2.61, "polarisation_of_plasmon_and_onset": "across c", "lowest_plasmon_eV": 20.53, "interband_onset_eV": null, "reflectance_percent": {"450 nm": 47, "550 nm": 48, "633 nm": 52, "650 nm": 52}, "permittivity_at_633_nm": {"ε1": -1.6, "ε2": 16}, "dip_in_reflectance": {"wavelength_nm": 500, "reflectance_percent": 44}, "interband_ε2": {"0.5 eV": 47, "0.75 eV": 51, "1 eV": 36, "1.25 eV": 31, "1.5 eV": 22, "2 eV": 15, "3 eV": 12, "5 eV": 5.2}, "plasmonic_quality_−ε1/ε2_at_633_nm": 0.1, "colour_CIELAB": {"L*": 75, "a*": 5, "b*": 2, "C*": 5}, "sunlight_absorbed_by_an_opaque_piece_percent": 43, "daylight_through_a_10_nm_film_percent": 32, "width_of_hyperbolic_range_eV": 0.0, "absorption_of_a_small_sphere_in_water_um2_per_um3": {"400 to 700 nm": 19, "700 to 1350 nm": 5.9}, "mean_interband_ε2_from_800_to_2500_nm": 38}, "structure": {"cell": {"a": 4.359, "c": 10.652}, "sites": [["Ba", "2g", 0, 0.5, 0.2512], ["Pt", "1a", 0, 0, 0], ["Pt", "1b", 0.5, 0.5, 0], ["Pt", "2g", 0, 0.5, 0.6313], ["Cu", "1c", 0.5, 0.5, 0.5], ["Zn", "1d", 0, 0, 0.5], ["Zn", "2g", 0, 0.5, 0.8731]], "relaxed_in": "r²SCAN", "starting_structure": "a calculated one from the Alexandria database"}, "ground_state": {"method": "r²SCAN", "program": "dft", "energy_above_hull_meV_per_atom": 80, "magnetic_order": "none"}, "notes_on_the_results": {"notes": ["The free electrons' plasma energy is 3.47 eV (3.8 across c and 2.6 along c). The plasmon is given for light polarised across c, where the crystal conducts best. That polarisation's ε₁ first rises through zero at 2.35 eV, but with an ε₂ of 13 that is too damped to count as a plasmon. The lowest zero that is sharp, or has little loss, is the plasmon at 20.53 eV.", "Up to 8 eV, the mean ε₂ of the transitions between bands has a local peak of 53 at 0.6 eV. For light polarised across c, the ε₂ of the transitions between bands is already over 1 at 0.3 eV, the lowest energy that is looked at, so no onset is given. A clear window, in which it stays under 1 just above the plasmon, is looked for only where the plasmon lies under 5 eV.", "The absorption of a small sphere of it in water has no strong, clear peak between 0.5 and 5 eV, but rises to 100 μm² per μm³ by 5 eV. The sphere's plasmon needs ε₁ near −3.5 and a small ε₂.", "From 2.65 eV to 4.04 eV, ε₁ is negative for one polarisation and positive for another, and that is the widest of several such stretches. But to count as hyperbolic it has to be larger in size than ε₂ in both, and no such range is 0.05 eV wide. Within that stretch it comes nearest at 3.84 eV, where ε is −2.7 + 8.5i across c and 1.8 + 8.8i along c."]}, "run_times": {"this_property": ["r²SCAN single point with independent-particle optics (10 atoms, 294 k-points, 147-point k-mesh for the optics, 163 bands, k·p interpolation between the k-points): 1.9 min on 4 vCPUs (Intel Xeon)."]}}